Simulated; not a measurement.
{"formula": "In2CrF4", "space_group": "P2/m", "property": "altermagnetism and spin splitting", "method": {"name": "r²SCAN+U+rVV10 (U = 1 eV on Cr)", "program": "dft", "known_error": "Its classing of a given order agreed with a second analysis for all 137 antiferromagnets in our tests, so it is as sure as the calculated order and structure."}, "notes": ["These values belong to the calculated collinear order, which may well not be the real one, and another order would have others.", "The remaining notes are on the crystal's structure and ground state.", "r²SCAN+U+rVV10 can choose the wrong magnetic order, or give one to a crystal that really has none."], "caution": "The crystal's structure or ground state is in some doubt; see the notes after the results.", "structure": {"cell": {"a": 4.926, "b": 3.127, "c": 7.743, "beta": 106.65}, "sites": [["In", "2m", 0.3109, 0, 0.6232], ["Cr", "1b", 0, 0.5, 0], ["F", "2m", 0.0762, 0, 0.8524], ["F", "2n", 0.443, 0.5, 0.1811]], "relaxed_in": "r²SCAN+U+rVV10 (U = 1 eV on Cr)", "starting_structure": "a calculated one from the Alexandria database"}, "values": {"is_altermagnet": false, "largest_spin_moment_within_a_sphere_μB": 3.16}, "ground_state": {"method": "r²SCAN+U+rVV10", "program": "dft", "energy_above_hull_meV_per_atom": 155, "magnetic_order": "antiferromagnetic", "kind_of_order_is_decided_in_this_method": false}, "notes_on_the_results": {"notes": ["In the calculated order, spins are opposed in all of the Cr–Cr pairs at 3.13 Å. The real crystal's pattern can be another.", "It isn't an altermagnet, since a translation takes one spin's atoms to the other's, which makes the two spins' bands the same at every k-point. None of the orders that were searched is one.", "The remaining notes are on the crystal's structure and ground state.", "The crystal's strongest bonds, judged by their lengths, formed layers before its relaxation, and now form a three-dimensional network.", "The magnetic order is undecided, since the lowest states are too close to rank with confidence.", "The crystal comes out as a metal with its U, which suits insulators: a U favours moments, and an order of charges or orbitals that would open a gap can be missed."]}}